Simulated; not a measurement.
{"formula": "AgGa2Te3I", "space_group": "Cm", "property": "band gap", "method": {"name": "HSE06, without phonons or spin–orbit coupling, but for the values that name the coupling", "program": "dft", "known_error": "In our tests on 80 compounds of Cu or Ag, HSE06 missed the measured gap by 0.35 eV on average, and was usually too narrow."}, "notes": ["The change that spin–orbit coupling makes to the gap is from HSE06 made self-consistent with it."], "structure": {"cell": {"a": 14.104, "b": 4.201, "c": 7.784, "beta": 99.7}, "sites": [["Ag", "2a", 0, 0, 0], ["Ga", "2a", 0.2479, 0, 0.7051], ["Ga", "2a", 0.4933, 0, 0.4778], ["Te", "2a", 0.4346, 0, 0.7784], ["Te", "2a", 0.6841, 0, 0.5078], ["Te", "2a", 0.9245, 0, 0.2972], ["I", "2a", 0.2026, 0, 0.0139]], "relaxed_in": "r²SCAN+rVV10", "starting_structure": "a calculated one, made by putting other elements into a structure from the Materials Project or the Crystallography Open Database and relaxing it with the learned potential PET-OMat"}, "values": {"band_gap_eV": 1.33, "gap_type": "direct", "valence_top_at": "Γ", "conduction_bottom_at": "Γ", "least_direct_gap_eV": 1.33, "band_gap_with_spin_orbit_eV": 1.2, "least_direct_gap_with_spin_orbit_eV": 1.2}, "ground_state": {"method": "r²SCAN+rVV10", "program": "dft", "energy_above_hull_meV_per_atom": 22, "band_gap_eV": 0.83, "band_gap_with_spin_orbit_eV": 0.76, "magnetic_order": "none"}, "run_times": {"this_property": ["HSE06 single point with band energies (7 atoms, 80 k-points, bands at 3 k-points): 56 s on 16 vCPUs (Intel Xeon).", "HSE06 single point (7 atoms, 16 k-points): 14 s on 16 vCPUs (Intel Xeon).", "HSE06+SOC single point (7 atoms, 16 k-points): 75 s on 16 vCPUs (Intel Xeon).", "Together these used 39 vCPU-minutes."]}}